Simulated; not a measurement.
{"film": "amorphous In–Ga–Zn oxide (In:Ga:Zn = 3:2:1)", "defect": "one H in an oxygen vacancy", "series": "Single H atoms in oxygen vacancies in amorphous In–Ga–Zn oxide (In:Ga:Zn = 3:2:1), from site to site", "method": "Plane-wave PAW DFT in our DFT code, at the one k-point (¼, ¼, ¼) and at the film's own fixed lattice. r²SCAN found the structures, with the middle of a smooth cutoff at 330 eV in the searches and then at 540 eV. HSE06, DD-PBE0 and HISS are single points at those structures, at 510 eV. DD-PBE0 has 1/ε∞ = 0.267 of exact exchange, by the film's calculated ε∞, and HISS is a double range-separated hybrid. An even number of electrons was relaxed without spin, and then tested for a lower magnetic state in r²SCAN, but in the hybrids only at saddles with a narrow gap. \"HSE06, relaxed\" is no single point, but has each structure converged again in HSE06. At each charge DFT relaxed starting structures about the site, and for a full shell that stayed there a learned potential proposed more. The lowest form at the site was taken, which needn't be the lowest in the cell. Where hops were searched, it then settled, step by step, into any lower minimum that it reaches with its electrons kept, either over less than 0.2 eV or, if that minimum is no hop away, by a way no higher than its lowest hop. Values are for the settled form unless they say otherwise. Only forms with the H on metal were searched, and a hydroxyl beside trapped electrons may lie lower. Further electrons count as the defect's if a metal within 4.2 Å of the H has a good share of them, so their trap may be a new bond beside it. Some starts at −1 moved metals or an O by 1 to 3 Å to make room for one, and how fast such a form arises is unknown. The learned potential followed up only the first round of those starts, and only where that gave a new or lower form. A formation energy has the Fermi level at the conduction edge, counts O from ½O₂ and H from ½H₂ at rest, and has Kumagai and Oba's correction for a charge's images. A level (q/q′) is the Fermi level at which those charges tie. Levels are counted from the same method's conduction edge in the perfect cell, with its atoms at rest, so a negative one is in the gap and a positive one in the band. That edge is at Γ, from a 2×2×2 mesh. Electrons that spread over more than a quarter of the atoms are the band's, and give no value. Atoms' shares and charges, lengths and harmonic wavenumbers are r²SCAN's. A free energy adds the ideal gas and three modes for each atom that comes or goes, and no other change in the film's vibrations or edges. To see whether the glass itself had relaxed, each full shell's form was undone, with any missing O put back in the best of up to 25 holes. A form one hop away wasn't, and may include such a gain. It's the end of one of the lowest few hops, and others may end lower. In, Ga and Zn count as bonded to O within 2.65, 2.35 and 2.5 Å, and to H within 2.45, 2.2 and 2.25. A bond to O is broken or made if it passes that by 0.15 Å on both sides. Coordinates are in Å from the O, the vacant site, the H or the middle of two H.", "film's_making": "The film is modelled by 8 cubic, periodic and stoichiometric cells of 174 atoms, with no surface and no hydrogen of their own. A learned potential cooled each from a melt, at 10 K/ps from 1,900 to 700 K, at no pressure. r²SCAN relaxed the cells to zero pressure, though a cube keeps a shear stress of about 1 GPa, and aged them: it put a vacancy (neutral, and +2) or a proton at each O, or a hydride beside each metal atom, relaxed, undid that and relaxed again, and kept any form that was over 0.04 eV lower with no O–O or metal–metal bond. A wider search can still find lower ones. A sputtered or ALD film isn't made so, and its structure may differ.", "known_errors": "At 34 sites r²SCAN's search was repeated with twice the effort and another seed. Of their 60 forms, 49 kept their energy within 0.05 eV. Seven came out lower, by up to 0.4 eV (about 30% of r²SCAN's gap), and four higher, by up to 0.75. Forms in five compositions were relaxed again in cells eight times as large, in r²SCAN at the lower cutoff and with no new search. Some bare vacancies then gave their electrons to the band, and fell by 0.4 to 1.5 eV (30% of r²SCAN's gap or more), so the small cell can hold forms that a film wouldn't. They were all three neutral ones whose filled level lay within 0.3 eV of the conduction edge, three of 13 from there to 0.7, and seven of nine at +1 within 0.6, but none of 13 deeper forms. With electrons kept at the defect, 39 levels moved by 0.05 eV (root mean square; 4% of that gap), and 81 formation energies by 0.06, but 20 others, in which more than five atoms move over 0.5 Å, by 0.18 (15%). At the same structures, 16 r²SCAN levels differed in VASP by 0.04 eV, and 40 formation energies by 0.07 (root mean squares; 3 and 5% of the gap). From each method's conduction edge, 29 levels lay on average 0.57 eV higher in r²SCAN than in the RPA with G₀W₀'s edge, and 0.40 higher in HSE06 (19 and 14% of G₀W₀'s gap). DD-PBE0's and HISS's differed from the RPA's by 2 and 5% of it (root mean squares), though their gaps are 17% wider. Those tests were made before starts that rearrange the film were added at −1. With about twice the starts, that form's energy then stayed within 0.05 eV at 11 of 16 sites, fell at two, by up to 0.7 eV (about half of r²SCAN's gap), and rose at three, by up to 0.5. In cells eight times as large, 20 forms with two electrons trapped beside one H were relaxed again too. Five of the nine whose filled level lay over r²SCAN's conduction edge or within 0.3 eV of it gave them to the band, but none of 11 deeper ones. With their electrons kept, their levels moved by 0.05 eV (root mean square; 3% of r²SCAN's gap). ", "lab_check": "We found no measured thermodynamic level or formation energy of this defect in an amorphous film, so those and their trends with composition are unchecked. In crystalline ZnO, r²SCAN makes H on an O site a shallow donor, as is observed. Five of hydrogen's harmonic wavenumbers in crystalline ZnO and In₂O₃ were 5.3% from measured ones in r²SCAN (root mean square, with the stretches' anharmonicity taken out), which just misses our bar of 5%. This defect's two were 8% low and 5% high. HSE06's gap of amorphous InGaZnO₄ is 21% under measured ones, and DD-PBE0's and HISS's are 8 to 9% over.", "cell": {"atoms": "In36 Ga24 Zn12 O102", "side_Å": 12.98, "film's_density_g/cm³": 6.15}, "site": "cell 5, site 117 (In2GaZn), an O that was chosen at random, apart from its cell's others", "that_O_in_the_perfect_film": {"its_metals_(and_how_many_O_each_has)": "Ga at 1.90 Å (5 O), Zn at 1.99 Å (5 O), In at 2.17 Å (5 O), In at 2.28 Å (6 O)", "Bader_charge_e": -1.3, "electron's_potential_energy_over_the_mean_at_O_eV": 0.07, "atoms_within_3.5_Å_xyz": "O 0.00 0.00 0.00; Ga -0.74 -1.69 -0.43; Zn -1.31 1.12 -0.99; In 1.73 1.29 0.22; In -0.69 -0.53 2.11; O 0.45 -2.30 1.07; O 0.07 2.62 0.06; O -1.72 -0.65 -1.94; O -2.16 -1.47 0.87; O 1.15 -0.08 2.85; O 3.06 -0.27 0.52; O 0.85 0.32 -3.18; O -2.91 1.59 0.07; In 2.26 -1.60 1.92"}, "cell's_gap_eV": {"r²SCAN": 1.36, "HSE06": 2.47, "DD-PBE0": 3.33, "HISS": 3.4, "HSE06, relaxed": 2.52}, "calculated_static_permittivity_in_the_correction": 14.0, "charges": [{"charge": "+1", "starting_structures": "25", "hydrogen_is": "H on metal", "hydrogen": [{"nearest_O_Å": 2.51, "its_metals": "Ga at 1.62 Å (4 O), In at 2.40 Å (5 O)", "Bader_charge_e": -0.45}], "from_the_chosen_site_Å": 0.68, "film's_change": {"furthest_move": "O by 0.57 Å", "move_over_0.5_Å": "1 O", "bonds_broken": "1 In–O and 1 Ga–O", "bonds_made": "1 Ga–O"}, "atoms_within_3.5_Å_xyz": "H 0.00 0.00 0.00; Ga -0.96 -1.31 0.08; Zn -1.73 1.48 -0.55; In 1.48 1.67 0.87; O -2.04 -0.22 -1.44; O 0.13 -1.88 1.66; O -0.42 2.54 0.54; O 0.54 0.68 -2.68; O -2.37 -0.95 1.35; O 2.75 0.05 1.05; In -1.05 -0.22 2.78; O 1.18 -2.25 -1.75; O 0.82 0.52 3.00; Ga -1.08 -0.11 -3.07; Ga 1.77 -0.74 -2.65; O -1.36 -2.91 -0.68; In 1.96 -1.24 2.50", "H's_wavenumbers_cm⁻¹": [1611, 874, 598], "formation_energy_eV": {"r²SCAN": 2.89, "HSE06": 2.91, "DD-PBE0": 3.31, "HISS": 3.59, "HSE06, relaxed": 2.95}, "of_which_the_images'_correction_in_r²SCAN_eV": 0.1, "to_add_for_a_free_energy_eV": {"for its O, against 0.2 bar of O₂": {"100 °C": -0.39}, "for its H, against 0.05 bar of H₂": {"100 °C": 0.31}, "note": "Those two gases can't be in equilibrium together. In H₂, water sets a far lower potential for O, which wasn't calculated."}}, {"charge": "0", "starting_structures": "10, of which 8 gave electrons to the conduction band", "hydrogen_is": "H on metal", "hydrogen": [{"nearest_O_Å": 2.507, "its_metals": "Ga at 1.61 Å (4 O), In at 2.29 Å (3 O)", "Bader_charge_e": -0.42}], "trapped_electrons": {"of_the_highest_filled_level": "In with 3 O has 31% (and gains 0.56 e)"}, "from_the_chosen_site_Å": 0.86, "film's_change": {"furthest_move": "O by 2.13 Å", "move_over_0.5_Å": "1 O, 2 In and 1 Ga", "bonds_broken": "2 In–O and 1 Ga–O", "bonds_made": "2 In–O and 1 Ga–O"}, "trapped_electrons'_Kohn–Sham_level_eV": {"r²SCAN": 0.07, "HSE06": -0.34, "DD-PBE0": -1.1, "HISS": -0.85, "HSE06, relaxed": -0.56}, "formation_energy_eV": {"r²SCAN": 5.25, "HSE06": 5.26, "DD-PBE0": 5.31, "HISS": 5.78, "HSE06, relaxed": 5.24}}, {"charge": "−1", "starting_structures": "119, of which 75 gave electrons to the conduction band, 3 trapped their charge elsewhere in the film and 3 went to another place or bonding", "hydrogen_is": "H on metal", "hydrogen": [{"nearest_O_Å": 2.489, "its_metals": "Ga at 1.60 Å (4 O), In at 2.24 Å (4 O)", "Bader_charge_e": -0.44}], "trapped_electrons": {"of_the_highest_filled_level": "In with 4 O has 20% (and gains 0.74 e), In with 5 O has 13% (and gains 0.43 e)", "closest_of_those_metals": "In–In at 2.79 Å, against 3.35 in the perfect film"}, "from_the_chosen_site_Å": 0.79, "film's_change": {"furthest_move": "O by 2.56 Å", "move_over_0.5_Å": "1 O and 1 Ga", "bonds_broken": "2 In–O and 1 Ga–O", "bonds_made": "1 In–O and 1 Ga–O"}, "atoms_within_3.5_Å_xyz": "H 0.00 0.00 0.00; Ga -0.95 -1.25 0.30; In 1.34 1.69 0.61; O -2.13 -0.21 -1.26; Zn -1.94 1.53 -0.45; O 0.27 -1.74 1.88; O 2.51 0.01 0.74; O -0.54 2.58 0.53; O 0.47 0.68 -2.58; O -2.26 -0.86 1.60; O 1.16 -2.29 -1.76; Ga -1.18 -0.10 -2.89; Ga 1.70 -0.73 -2.59; In -0.90 -0.07 3.06; O -1.34 -2.87 -0.47; In 2.18 -0.96 2.55", "H's_wavenumbers_cm⁻¹": [1711, 873, 591], "trapped_electrons'_Kohn–Sham_level_eV": {"r²SCAN": -0.96, "HSE06": -1.62, "DD-PBE0": -2.42, "HISS": -2.27, "HSE06, relaxed": -1.65}, "formation_energy_eV": {"r²SCAN": 4.59, "HSE06": 4.16, "DD-PBE0": 3.82, "HISS": 4.08, "HSE06, relaxed": 4.12}, "of_which_the_images'_correction_in_r²SCAN_eV": 0.05, "to_add_for_a_free_energy_eV": {"for its O, against 0.2 bar of O₂": {"100 °C": -0.39}, "for its H, against 0.05 bar of H₂": {"100 °C": 0.31}, "note": "Those two gases can't be in equilibrium together. In H₂, water sets a far lower potential for O, which wasn't calculated."}}], "level_(+1/−1)_from_the_conduction_edge_eV": {"r²SCAN": 0.85, "HSE06": 0.62, "DD-PBE0": 0.25, "HISS": 0.25, "HSE06, relaxed": 0.59}, "stable_charge_at_the_conduction_edge,_before_any_hop": {"r²SCAN": "+1", "HSE06": "+1", "DD-PBE0": "+1", "HISS": "+1", "HSE06, relaxed": "+1"}, "those_methods_agree_on_it": true, "formation_energy_of_this_site's_vacancy_with_no_H,_before_any_settling_elsewhere,_by_charge_eV": {"+2": {"r²SCAN": 2.32, "HSE06": 2.65, "DD-PBE0": 3.44, "HISS": 3.95, "HSE06, relaxed": 2.7}, "0": {"r²SCAN": 4.22, "HSE06": 4.01, "DD-PBE0": 4.08, "HISS": 4.55, "HSE06, relaxed": 4.0}}, "energy_of_filling_it_from_H₂,_for_each_H,_with_electrons_at_the_conduction_edge_eV": {"from charge 0 to +1": {"r²SCAN": -1.33, "HSE06": -1.09, "DD-PBE0": -0.77, "HISS": -0.96, "HSE06, relaxed": -1.05}, "from charge +2 to +1": {"r²SCAN": 0.57, "HSE06": 0.27, "DD-PBE0": -0.13, "HISS": -0.36, "HSE06, relaxed": 0.25}}, "notes": ["At charge 0, in r²SCAN, HSE06 and relaxed HSE06, the highest filled level lies over the conduction edge or within 0.6 eV of it, so in a larger cell the band may take its electrons.", "At charge −1, the film doesn't go back once the defect is undone, but in r²SCAN stays 0.89 eV over where it began."], "note_on_the_runs": "A run of rough relaxations has up to four, with the time of all and the steps of the longest.", "run_times": ["rough r²SCAN relaxations of a search, in our DFT code, 69 runs (174 atoms): 57 to 1,789 s each on 4 vCPUs (AMD EPYC, AMD EPYC 9755, Intel Xeon).", "relaxations with a learned potential, and not DFT, 2 runs (174 atoms): 7 to 9 s each on one shared H100.", "r²SCAN relaxation and single point, in our DFT code, 7 runs (174 atoms): 168 to 531 s each on 8 vCPUs (AMD EPYC, AMD EPYC 9755, Intel Xeon).", "single points in HSE06, DD-PBE0, HISS, with the search for lower states, in our DFT code, 5 runs (174 atoms): 41 to 95 s each on one H100.", "HSE06 relaxation and single point, in our DFT code, 5 runs (174 atoms): 25 to 44 s each on one H100.", "r²SCAN force constants by finite differences, in our DFT code, 3 runs (174 atoms): 212 to 397 s each on 8 vCPUs (AMD EPYC, AMD EPYC 9755, Intel Xeon).", "the molecule O₂ in each method, in our DFT code (2 atoms): 291 s on 8 vCPUs (AMD EPYC).", "the molecule H₂ in each method, in our DFT code (2 atoms): 179 s on 8 vCPUs (AMD EPYC).", "single points in r²SCAN, HSE06, DD-PBE0, HISS, with the search for lower states, in our DFT code (174 atoms): 139 s on one H100.", "single points in HSE06, with the search for lower states, in our DFT code (174 atoms): 41 s on one H100."]}